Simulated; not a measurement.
{"material": "amorphous Ta₈₂Si₁₈ oxide", "family": "amorphous high-κ oxides", "design": {"base": "Ta", "second": "Si", "second_percent": 18, "third": null, "third_percent": 0, "fourth": null, "fourth_percent": 0, "nitrogen": 0}, "nominal_atomic_percent": {"O": 70.67, "Si": 5.28, "Ta": 24.05}, "method": "One cell of this glass, which learned potentials quenched from the melt and DFT then relaxed. One cell's values scatter about the glass's. Springs kept the hot anions from pairing. So fast a quench leaves more disorder than a real glass has, and the composition may really crystallise or unmix. VASP then calculated the cells in r²SCAN+rVV10 at one k-point, without spin. A learned potential proposes how the ions follow a strain or a field, and directions in which it slides are pinned. That can leave one cell's modulus a fifth too high. The moduli are Voigt's averages, an upper bound. Neighbours are counted within 1.32 times the cation's usual distance to its three nearest anions, and their means are over the cations. The mean bond length averages each kind of bond's median. The formation energy is from the elements' crystals and molecules, with no correction. The electrons' responses are plain r²SCAN's. The spectrum is of independent electrons on a finer mesh, with the empty bands raised by HSE06's shift. Tauc's line is fitted where α is 30,000 to 200,000 per cm, and no gap is given where it ends well below the cells' lowest transitions. The index is at 633 nm, from ε∞ in a finite field, with that spectrum's dispersion.", "check_against_measurements": {"summary": "Against measurements on dense films and bulk glasses of oxides and oxynitrides, this method's mean error, and its root-mean-square error in a change, were: density 1% low and 5% (45 cases); Young's modulus 18% low and 21% (29 cases); index 1% high and 3% (34 cases); dielectric constant κ 3% low and 37% (76 cases); Tauc gap 13% low and 23% (31 cases, and 1 with no value). Over amorphous materials of all sorts, they were 1% high and 2% for 50 bond lengths, and 1% high and 13% for 53 coordination numbers. No formation energy or thermal conductivity was compared.", "properties": {"density": {"bar": "met", "least_change_taken_as_resolved": "12%"}, "Young's modulus": {"bar": "missed, with an error in a change of 21% (23% among films), against a bar of 11% and 64% for predicting no change", "least_change_taken_as_resolved": "26%"}, "refractive index": {"bar": "missed, with an error in a change of 4.1% among films, against a bar of 3.5% and 19% for predicting no change", "least_change_taken_as_resolved": "7%"}, "dielectric constant κ": {"bar": "missed, with an error in a change of 37% (45% among films), against a bar of 15% and 90% for predicting no change", "least_change_taken_as_resolved": "57%"}, "Tauc gap": {"bar": "missed, with an error in a change of 23%, against a bar of 9% and 39% for predicting no change", "least_change_taken_as_resolved": "26%"}, "mean bond length": {"bar": "missed, with an error in a change of 2.7% among films, against a bar of 2% and 22% for predicting no change", "least_change_taken_as_resolved": "4%"}, "mean coordination number": {"bar": "missed, with an error in a change of 13% (15% among films), against a bar of 10% and 69% for predicting no change", "least_change_taken_as_resolved": "17%"}}}, "atoms_in_the_cell": {"O": 72, "Si": 6, "Ta": 24}, "density_g_per_cm3": 6.634, "youngs_modulus_gpa": 86.428, "mean_coordination": 5.167, "mean_bond_length_angstrom": 1.889, "formation_energy_ev_per_atom": -3.011, "static_dielectric_constant": 16.13, "refractive_index": 2.007, "tauc_gap_ev": 4.845, "bulk_modulus_gpa": 64.775, "shear_modulus_gpa": 33.824, "electronic_dielectric_constant": 3.876, "hse06_gap_between_levels_at_gamma_ev": 5.069, "failures": [], "structure_from_the_learned_potential": {"cubic_cell_side_angstrom": 11.258, "positions_angstrom": {"O": [[1.807, 0.888, 7.984], [5.462, 1.635, 3.753], [4.351, 6.489, 9.215], [7.832, 10.753, 8.508], [9.541, 9.461, 3.757], [7.945, 1.086, 2.187], [0.874, 9.093, 3.256], [3.378, 8.862, 4.312], [8.106, 7.84, 10.881], [9.058, 4.501, 8.85], [4.891, 1.292, 8.543], [9.085, 7.327, 5.371], [6.76, 6.054, 1.497], [2.865, 10.695, 2.158], [8.829, 5.475, 11.16], [6.802, 10.011, 0.267], [7.603, 3.866, 4.354], [8.969, 1.009, 10.905], [0.217, 4.98, 0.694], [8.493, 1.101, 4.799], [6.319, 8.69, 8.959], [6.339, 0.969, 6.408], [0.335, 4.152, 7.212], [1.75, 3.895, 2.476], [9.496, 3.16, 0.933], [2.51, 6.312, 4.974], [7.071, 6.652, 6.856], [0.123, 7.169, 9.89], [7.286, 3.54, 10.478], [9.1, 4.998, 6.338], [2.194, 6.644, 2.313], [2.362, 5.927, 10.837], [11.091, 0.294, 3.56], [10.845, 2.259, 8.892], [9.599, 9.779, 10.27], [1.74, 8.511, 0.723], [0.045, 5.417, 4.783], [7.827, 8.361, 2.23], [2.68, 9.276, 8.179], [1.586, 9.956, 6.039], [4.336, 10.715, 6.495], [0.606, 11.042, 9.846], [6.849, 5.89, 9.31], [4.489, 8.41, 1.818], [8.902, 5.613, 2.925], [5.405, 11.064, 2.007], [2.392, 3.897, 5.107], [2.835, 1.642, 3.816], [10.467, 7.328, 1.305], [1.929, 3.5, 9.642], [4.058, 2.156, 1.109], [9.43, 7.09, 8.02], [1.083, 1.685, 5.637], [4.556, 7.794, 6.824], [10.484, 3.218, 3.262], [3.782, 1.994, 6.257], [10.17, 0.107, 6.524], [2.991, 1.048, 10.382], [6.239, 1.32, 11.097], [2.838, 5.079, 7.625], [11.012, 9.132, 8.138], [4.553, 3.773, 10.037], [4.638, 5.009, 3.248], [8.548, 1.988, 7.503], [6.315, 9.476, 3.872], [0.448, 1.781, 0.32], [6.913, 3.35, 2.066], [6.826, 6.803, 4.129], [10.022, 2.982, 5.63], [0.726, 6.89, 7.287], [10.638, 10.308, 1.456], [7.877, 9.755, 5.881]], "Si": [[8.665, 6.517, 6.705], [4.817, 0.965, 6.958], [10.952, 7.544, 8.365], [10.856, 10.03, 3.039], [2.537, 2.285, 5.257], [7.936, 4.907, 9.942]], "Ta": [[7.821, 2.306, 0.592], [8.641, 6.827, 1.173], [10.454, 11.187, 11.103], [9.71, 4.611, 4.39], [1.445, 5.394, 6.354], [7.985, 8.575, 4.379], [1.326, 1.744, 9.617], [6.587, 5.262, 3.138], [4.654, 1.914, 10.36], [2.746, 5.212, 3.427], [9.868, 3.331, 7.668], [8.062, 0.217, 6.819], [0.063, 3.345, 1.482], [10.583, 1.22, 5.116], [0.861, 6.878, 0.366], [4.019, 0.993, 2.497], [5.791, 7.116, 8.2], [3.406, 9.157, 6.167], [6.071, 9.34, 2.011], [3.207, 4.994, 9.484], [1.221, 10.303, 7.856], [7.713, 9.477, 10.055], [2.602, 8.849, 2.457], [7.251, 2.043, 3.628]]}}, "structure_relaxed_by_dft": {"cubic_cell_side_angstrom": 11.233, "positions_angstrom": {"O": [[1.809, 0.911, 7.938], [5.431, 1.613, 3.755], [4.325, 6.524, 9.248], [7.863, 10.725, 8.494], [9.532, 9.466, 3.776], [7.903, 1.05, 2.209], [0.865, 9.053, 3.244], [3.376, 8.854, 4.273], [8.075, 7.806, 10.877], [9.014, 4.471, 8.843], [4.91, 1.293, 8.509], [9.085, 7.288, 5.357], [6.736, 6.035, 1.498], [2.834, 10.683, 2.131], [8.812, 5.443, 11.144], [6.817, 9.984, 0.296], [7.57, 3.843, 4.38], [8.922, 0.954, 10.876], [0.193, 4.959, 0.698], [8.53, 1.072, 4.808], [6.298, 8.693, 8.951], [6.355, 0.957, 6.365], [0.354, 4.15, 7.196], [1.725, 3.899, 2.486], [9.474, 3.103, 0.924], [2.505, 6.352, 4.971], [7.04, 6.654, 6.839], [0.117, 7.17, 9.867], [7.246, 3.514, 10.487], [9.074, 4.974, 6.334], [2.172, 6.66, 2.312], [2.352, 5.879, 10.865], [11.119, 0.309, 3.545], [10.829, 2.262, 8.888], [9.607, 9.694, 10.25], [1.731, 8.515, 0.684], [0.076, 5.394, 4.757], [7.83, 8.328, 2.255], [2.537, 9.268, 8.061], [1.56, 10.01, 5.906], [4.319, 10.701, 6.472], [0.572, 11.014, 9.744], [6.819, 5.882, 9.302], [4.475, 8.399, 1.792], [8.871, 5.573, 2.914], [5.374, 11.036, 2.003], [2.418, 3.924, 5.105], [2.829, 1.665, 3.799], [10.455, 7.301, 1.341], [1.946, 3.487, 9.606], [4.052, 2.19, 1.09], [9.386, 7.056, 8.025], [1.099, 1.723, 5.629], [4.516, 7.801, 6.828], [10.449, 3.192, 3.259], [3.807, 2.017, 6.235], [10.245, 0.102, 6.548], [3.006, 1.015, 10.352], [6.216, 1.265, 11.081], [2.864, 5.097, 7.618], [10.912, 9.124, 8.063], [4.586, 3.784, 9.999], [4.616, 4.999, 3.249], [8.551, 1.98, 7.472], [6.31, 9.458, 3.884], [0.453, 1.744, 0.31], [6.913, 3.318, 2.093], [6.813, 6.775, 4.133], [10.021, 2.985, 5.617], [0.709, 6.885, 7.276], [10.598, 10.292, 1.457], [7.897, 9.719, 5.892]], "Si": [[8.632, 6.497, 6.697], [4.83, 0.965, 6.925], [10.904, 7.545, 8.347], [10.841, 10.017, 3.035], [2.557, 2.307, 5.246], [7.894, 4.883, 9.934]], "Ta": [[7.791, 2.257, 0.605], [8.625, 6.787, 1.187], [10.437, 11.138, 11.056], [9.698, 4.599, 4.394], [1.464, 5.407, 6.355], [7.976, 8.544, 4.366], [1.344, 1.726, 9.598], [6.566, 5.232, 3.139], [4.659, 1.916, 10.328], [2.727, 5.219, 3.433], [9.86, 3.33, 7.659], [8.079, 0.204, 6.803], [0.063, 3.32, 1.472], [10.587, 1.223, 5.097], [0.856, 6.876, 0.369], [3.987, 0.999, 2.467], [5.756, 7.117, 8.191], [3.358, 9.155, 6.143], [6.061, 9.319, 2.013], [3.216, 4.993, 9.489], [1.092, 10.347, 7.71], [7.711, 9.445, 10.044], [2.596, 8.821, 2.443], [7.223, 2.019, 3.661]]}}, "run_times": ["melt and quench on the learned potential PET-MAD-S 1.6, 6 runs (99 to 102 atoms): 7,066 to 9,658 s each on 4 vCPUs (AMD EPYC).", "r²SCAN+rVV10 relaxation in VASP, 6 runs (99 to 102 atoms): 290 to 2,780 s each on 16 vCPUs (AMD EPYC, Intel Xeon).", "r²SCAN response to a field in VASP, 4 runs (99 to 102 atoms): 1,346 to 3,065 s each on 16 vCPUs (AMD EPYC, Intel Xeon).", "r²SCAN response to a field in VASP (again, by damped steps, as the Born charges had missed their sum rule), 2 runs (99 atoms): 4,048 to 5,493 s each on 16 vCPUs (AMD EPYC).", "r²SCAN+rVV10 force constants in VASP, 4 runs (99 to 102 atoms): 420 to 906 s each on 16 vCPUs (AMD EPYC, Intel Xeon).", "r²SCAN+rVV10 elastic constants in VASP, 5 runs (99 to 102 atoms): 824 to 1,738 s each on 16 vCPUs (AMD EPYC, Intel Xeon).", "HSE06 levels in VASP, 4 runs (99 to 102 atoms): 194 to 298 s each on 16 vCPUs (AMD EPYC, Intel Xeon).", "r²SCAN optical spectrum in VASP, 4 runs (99 to 102 atoms): 552 to 1,237 s each on 16 vCPUs (AMD EPYC, Intel Xeon).", "r²SCAN+rVV10 elastic constants in VASP, with no result: 1,776 s on 16 vCPUs (AMD EPYC)."]}